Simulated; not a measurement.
{"formula": "Ca2MoO4F", "space_group": "C2/m", "property": "electric field gradients and quadrupole couplings", "method": {"name": "r²SCAN+U (U = 2.7 eV on Mo)", "program": "dft", "known_error": "In our tests on 74 crystals, none a known magnet or with a U, 83 quadrupole couplings lay typically 10% from the measured ones, but small ones can be far off, and in four salts with nearly degenerate d orbitals Fe's Mössbauer splittings were mostly 1.6 to 3 times too large."}, "notes": ["The gradients are for atoms at rest. Vzz is the tensor's principal value of largest size. A coupling is the size of eQVzz/h, for the isotope's tabulated quadrupole moment Q (Stone, IAEA, INDC(NDS)-0833, 2021). A site's number counts its element's sites in the structure's order.", "The remaining notes are on the crystal's structure and ground state.", "The gap in r²SCAN+U may be too narrow, but a U on Mo or W can also open a gap in a crystal that is really a metal.", "r²SCAN+U can choose the wrong magnetic order, or give one to a crystal that really has none.", "A U can give moments to a compound with one d electron that really has none, as it does the metal SrVO₃, and VO₂, whose ions really pair."], "caution": "Some of these results are doubtful; see the notes after them.", "values": {"sites": {"Ca": {"Vzz_1e21_V_per_m2": 1.55, "asymmetry": 0.97, "isotope": "43Ca", "quadrupole_coupling_size_MHz": 1.53, "highest_NQR_line_MHz": 0.295}, "Mo": {"Vzz_1e21_V_per_m2": -13.6, "asymmetry": 0.51, "isotope": "95Mo", "quadrupole_coupling_size_MHz": 7.25, "highest_NQR_line_MHz": 2.08}, "O1": {"Vzz_1e21_V_per_m2": 2.62, "asymmetry": 0.56, "isotope": "17O", "quadrupole_coupling_size_MHz": 1.62, "highest_NQR_line_MHz": 0.462}, "O2": {"Vzz_1e21_V_per_m2": 4.16, "asymmetry": 0.97, "isotope": "17O", "quadrupole_coupling_size_MHz": 2.58, "highest_NQR_line_MHz": 0.685}, "F": {"Vzz_1e21_V_per_m2": -5.65, "asymmetry": 0.03}}}, "structure": {"cell": {"a": 9.96, "b": 3.184, "c": 6.665, "beta": 115.56}, "sites": [["Ca", "4i", 0.1787, 0, 0.693], ["Mo", "2a", 0, 0, 0], ["O", "4i", 0.1466, 0, 0.2921], ["O", "4i", 0.3882, 0, 0.0599], ["F", "2d", 0, 0.5, 0.5]], "relaxed_in": "r²SCAN+U (U = 2.7 eV on Mo)", "starting_structure": "a calculated one from the Alexandria database"}, "ground_state": {"method": "r²SCAN+U", "program": "dft", "energy_above_hull_meV_per_atom": 78, "magnetic_order": "antiferromagnetic"}, "notes_on_the_results": {"notes": ["By Löwdin's projections, O1's p orbital along the axis of Vzz holds 1.60 electrons, and the two across it 1.65 each on average; O2's p orbital along the axis of Vzz holds 1.60 electrons, and the two across it 1.69 each on average. These counts move charge from anions to cations, so they compare only between sites with like neighbours, and to about 0.03 electron. In our tests an imbalance of under 0.2 electron followed the gradient poorly.", "The gradients are those of the magnetic state, whose order, uneven filling of the orbitals or slight distortion can give a site a gradient or an asymmetry that the structure's symmetry forbids. Where it makes a site's atoms differ, the largest is given. Vzz runs from +2.30 to +2.62 at O1 and from −1.38 to +1.55 at Ca. An NQR line leaves out the hyperfine field of that order, which would split it.", "Where the asymmetry is near 1, Vzz's sign and axis say little.", "The remaining notes are on the crystal's structure and ground state.", "In its magnetic order, a distortion shifts atoms by up to 0.06 Å, which is averaged out in the structure that is given.", "The electrons with a U may settle in several states, and this is the lowest that a search found in this cell.", "A U works against bonds between atoms of Mo or W, and favours moments in their place. In this crystal, atoms of Mo or W have moments, and their polyhedra share edges or faces. Not all such neighbours really bond. But if these do, their moments, their couplings and the gap may be false, and a form with shorter bonds may be more stable. An oxide may also seem much more stable than it is: of 36 with such moments, the U lowered the energy above the hull in 28, and by over 100 meV per atom in 11."]}, "run_times": {"this_property": ["r²SCAN+U single point with electric field gradients (32 atoms, 120 k-points, spin-polarised): 55 s on 16 vCPUs (AMD EPYC).", "r²SCAN+U single point (32 atoms, 120 k-points, spin-polarised): 54 s on 16 vCPUs (AMD EPYC).", "Together these used 29 vCPU-minutes."]}}